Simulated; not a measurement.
{"formula": "LuNiSn", "space_group": "Pnma", "property": "relaxed structure and formation energy", "method": {"name": "r²SCAN", "program": "dft", "known_error": "On alloys and other crystals with few anions or none in our tests, it missed measured formation enthalpies by 0.05 eV per atom and volumes by 1.5% on average. Its competing phases and elements may have used any of our builds. Put on one zero, their energies agreed within 0.13 meV per atom in nine of ten, but about one magnetic run in fifty ended in another state."}, "notes": ["A learned potential took the relaxation's first steps, and DFT finished it. No distortion of lower symmetry was looked for, except any that an order of spins or orbitals brings, so the crystal may be unstable against one.", "The values with spin–orbit coupling rest on a further run, with no atom moved. All the others leave it out.", "The hull is built from a list of measured and predicted phases of these elements, in the same method. Most of those were relaxed by a learned potential and then loosely by DFT, which in a few left the potential's cell as it was.", "In our tests the cohesive energies of 22 transition metals missed by 0.4 eV per atom on average, and a compound carries its elements' errors in proportion.", "The states at the Fermi level are averaged over about 0.1 eV.", "The formation energy is relative to hcp Lu (ferromagnetic in r²SCAN, unlike the real metal; the moments lower that metal by about 25 meV per Lu atom), ferromagnetic fcc Ni and grey Sn.", "r²SCAN puts grey tin, the reference for Sn, about 0.1 eV per atom too far below white tin, the metal (against the real difference in Mehl et al., arXiv:2010.07168). So a metal's formation energy can be about 0.1 eV too high for each Sn atom, as our fit to measured intermetallics also finds, with a wide scatter. That changes its energy above the hull only where elemental Sn is a competing phase."], "caution": "Some of these results are doubtful; see the notes after them.", "values": {"formation_energy_eV_per_atom": -0.661, "energy_above_hull_meV_per_atom": 0, "cohesive_energy_eV_per_atom": 4.74, "band_gap_eV": 0.0, "states_at_fermi_level_per_eV_per_atom": 0.45, "unenhanced_sommerfeld_coefficient_mJ_per_K2_per_mol_of_atoms": 1.07, "density_g_per_cm3": 10.16, "volume_Å3_per_atom": 19.19, "magnetic_order": "none", "formation_energy_with_spin_orbit_eV_per_atom": -0.662, "band_gap_with_spin_orbit_eV": 0.0, "states_at_fermi_level_with_spin_orbit_per_eV_per_atom": 0.45, "dimensions_of_bonding": 3, "is_polar": false, "nearest_neighbours_Å": {"Ni–Sn": 2.55, "Lu–Ni": 2.93}, "neighbours": {"Lu": "6 Ni at 2.93 to 3.26 Å, 6 Sn at 3.06 to 3.16 Å and 2 Lu at 3.54 Å", "Ni": "4 Sn (2 at 2.55, 1 at 2.59 and 1 at 2.73 Å) and 6 Lu at 2.93 to 3.26 Å", "Sn": "4 Ni (2 at 2.55, 1 at 2.59 and 1 at 2.73 Å) and 6 Lu at 3.06 to 3.16 Å"}, "shortest_distances_of_other_pairs_Å": {"Sn–Sn": 3.68, "Ni–Ni": 3.8}, "lowest_mixture_of_other_formulas": [{"formula": "Lu3Ni2Sn3", "space_group": "Cmcm", "share_of_atoms": 0.667, "formation_energy_eV_per_atom": -0.662, "structure_is_by_analogy": true}, {"formula": "LuNi2Sn", "space_group": "P6_3/mmc", "share_of_atoms": 0.333, "formation_energy_eV_per_atom": -0.52, "structure_is_from": "OQMD"}], "energy_above_that_mixture_meV_per_atom": -47}, "structure": {"cell": {"a": 6.927, "b": 4.391, "c": 7.571}, "sites": [["Lu", "4c", 0.0124, 0.25, 0.2022], ["Ni", "4c", 0.2966, 0.25, 0.9149], ["Sn", "4c", 0.1906, 0.25, 0.5868]], "relaxed_in": "r²SCAN", "before_relaxation": {"source": "a calculated one from the Materials Project", "space_group": "Pnma", "cell": {"a": 6.913, "b": 4.385, "c": 7.584}, "sites": [["Lu", "4c", 0.0118, 0.25, 0.2015], ["Ni", "4c", 0.2932, 0.25, 0.9147], ["Sn", "4c", 0.1894, 0.25, 0.5861]]}}, "notes_on_the_results": {"notes": ["The LuNi₂Sn in the mixture lies 40 meV per atom below a measured form, which is in space group Fm-3m (COD 1522915).", "Learned potentials relaxed some other structures of this formula and put them higher, and DFT didn't calculate them, so one may still be lower. The nearest is in space group P-62m, and is estimated to lie about 15 meV per atom higher.", "The relaxed crystal is itself among the listed phases, one from the Materials Project, and the Materials Project or the COD lists a sample in its space group.", "No lower state came from starting with parallel or opposed spins."]}, "run_times": {"relaxation_and_ground_state": ["r²SCAN single point, 9 runs (12 atoms): from 15 s (144 k-points, light settings) to 48 s (144 k-points, spin-polarised, light settings) on 4 vCPUs (AMD EPYC), summing to 4.3 min.", "r²SCAN single point, 4 runs: from 14 s (12 atoms, 144 k-points, spin-polarised, light settings) to 22 s (24 atoms, 80 k-points, spin-polarised, light settings) on 16 vCPUs (AMD EPYC), summing to 72 s.", "r²SCAN relaxation, 2 runs (12 atoms): 16 s (168 k-points, 5 steps) and 22 s (400 k-points, 4 steps) on 16 vCPUs (AMD EPYC).", "r²SCAN single point with band energies (12 atoms, 192 k-points, bands at 198 k-points): 25 s on 16 vCPUs (AMD EPYC).", "r²SCAN single point with density of states (12 atoms, 108 k-points, 864-point k-mesh for the density of states): 18 s on 16 vCPUs (AMD EPYC).", "r²SCAN+SOC single point with density of states (12 atoms, 108 k-points, 864-point k-mesh for the density of states): 58 s on 16 vCPUs (AMD EPYC).", "Together these used 73 vCPU-minutes."]}}